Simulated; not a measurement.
{"formula": "Bi2Si2O7", "space_group": "C2/m", "property": "point defect", "of": {"defect": "As on Si's site"}, "method": {"name": "r²SCAN supercell at one k-point, searched from several starting structures in PBEsol, corrected for its size, and set against HSE06's band edges", "program": "VASP 6.6.1, with our DFT code for the band edges and the permittivity, and pydefect 0.10.1 for the correction"}, "notes": ["Charges from +1 to −1 were calculated, in a supercell of 88 atoms whose images lie 10.8 Å apart. There, at one mean-value k-point, away from Γ, VASP relaxed twelve defect structures with PBEsol, and then, with r²SCAN, the best at each charge that the defect held. A relaxation stops, often at its first step in the second functional, once it is predicted to gain under 4 meV more in the first or 8 meV in the second, and that gain is counted. One that runs out of steps may have up to 50 meV left. The size correction (after Kumagai and Oba) uses a static permittivity of 11 to 26 by axis.", "Only the nearest neighbours are listed, so longer bonds may be left out. In such a compound of Bi, HSE06's gap may be too wide as well as too narrow, and the levels' depths err with it. The edges' error also passes into the formation energies of charged states, and of those with a shallow or localised carrier.", "The remaining notes are on the crystal's structure and ground state.", "With spin–orbit coupling a gap in r²SCAN is usually too narrow, so it needn't be nearer the real one than the gap without."], "caution": "Some of these results are doubtful; see the notes after them.", "structure": {"cell": {"a": 7.093, "b": 9.271, "c": 4.714, "beta": 99.98}, "sites": [["Bi", "4g", 0, 0.306, 0], ["Si", "4i", 0.2185, 0, 0.4285], ["O", "2c", 0, 0, 0.5], ["O", "4i", 0.3692, 0, 0.7355], ["O", "8j", 0.2503, 0.1455, 0.251]], "relaxed_in": "r²SCAN", "starting_structure": "a calculated one, made by putting other elements into a structure from the Materials Project or the Crystallography Open Database and relaxing it with the learned potential PET-OMat"}, "values": {"host_band_gap_eV": 3.48, "stable_charges": [1, -1], "transition_levels": [{"charges": "+1/-1", "above_valence_band_eV": 2.15, "below_conduction_band_eV": 1.33}], "formation_energy_with_fermi_level_at_valence_band_top_eV": {"+1": -1.52, "-1": 2.77}, "formation_energy_with_fermi_level_in_mid_gap_eV": 0.22, "growth_for_these_energies": {"favours_the_defect": "most", "chemical_potentials_from_elements_at_0_K_eV": {"As": -0.37, "Si": -5.34}, "in_equilibrium_with": ["the phases into which the crystal would decompose, in its place", "solid SiO₂ from the Materials Project", "solid Bi₄Si₃O₁₂ from the Materials Project", "solid BiAsO₃ (structure by analogy)", "solid BiAsO₄ from the Materials Project"]}}, "ground_state": {"method": "r²SCAN", "program": "our DFT code", "energy_above_hull_meV_per_atom": 53, "magnetic_order": "none"}, "notes_on_the_results": {"notes": ["Aligned by the mean electrostatic potential, HSE06's valence-band top lies 0.52 eV below r²SCAN's, and its conduction-band bottom 0.23 eV above r²SCAN's, whose gap is 2.73 eV with the supercell's settings. These values leave out spin–orbit coupling, which narrows the ground state's gap by 0.46 eV. Unless it is said below, a deep level stays put while those edges move, so its depth changes by that edge's shift.", "The level (+1/−1) takes more than one electron at once (negative U), and there the charge 0 lies 0.19 eV higher with its electron self-trapped (and its self-interaction taken out).", "At a charge of +1, it has 4 O at 1.67 to 1.72 Å, where Si had 4 O at 1.63 Å. At a charge of −1, it has 3 O at 1.77 to 1.88 Å, where Si had 4 O at 1.63 Å (of which 1 O is now 2.26 Å away), and lies 0.4 Å off the site, and one O atom has moved 1.2 Å off its site.", "These energies put the crystal 53 meV per atom above its competing phases of other formulas, so it is taken as level with them, which narrows the chemical potentials' range or fixes them.", "The following capture's numbers are only for information, and aren't settled, since one of its two states is never stable. At a charge of 0 the defect can capture a hole from the valence-band top, which frees 2.34 eV. The atoms then move, by 6.5 amu^½ Å in mass-weighted distance, and give 1.95 eV to phonons, so the emission peaks at 0.39 eV. Of that relaxation, 0.33 eV is the correction for the cell's size, mostly for the ions' polarisation beyond it. The motion and its forces are only those within the cell. By the forces that set off that motion, the phonons' mean energy is 47 meV, and so the Huang–Rhys factor is 41. That makes the band 0.71 eV wide at half its height in the cold, and 0.84 eV at 300 K. The two states' parabolas cross 0.02 eV up, which is the classical barrier to capture without light. Any error in HSE06's gap passes into these energies. This capture is at the level (+1/0), 2.34 eV above the valence-band top and 1.14 eV below the conduction-band bottom. That isn't among the levels above, since the state at a charge of 0 misses being stable by 0.19 eV where it comes nearest. In that state the electron traps itself. 26% of its orbital is on one As, with 47% in all on three O and 6% on one Bi nearby. The As's 4 bonds to O, of 1.67 to 1.72 Å, lengthen by between 0.06 and 0.23 Å. At one O, the angle between its two bonds closes from 152° to 130°.", "With the Fermi level at the valence-band top, the formation energy is 0.82 eV at a charge of 0. By these runs that charge is never stable.", "O₂ is taken as no richer than at 1000 K and 1 bar, and all else is at 0 K. With the Fermi level less than 1.52 eV above the valence-band top, or less than 0.71 eV below the conduction-band bottom, its energy is below zero, so it would form until it had pushed the Fermi level back. No growth is in equilibrium with so unstable a crystal. Its own atoms' chemical potentials are on average 0.05 eV higher than those that are used, and one element's may be many times that, which would shift the formation energies, but not the levels.", "The remaining notes are on the crystal's structure and ground state.", "Without spin–orbit coupling, a wide gap in r²SCAN of an oxide of Bi is typically within about 10% of the measured edge of absorption."], "on_the_method": {"known_error": "Twenty donors' levels were 0.15 eV from measured ones on average, but the seven deeper than 0.1 eV were 0.4 off and the worst 1.4; formation energies were 0.5 eV off for Schottky and Frenkel pairs, nearly all in halides, and a like calculation of neutral oxygen vacancies was 0.8 eV off."}}, "run_times": {"this_property": ["Our DFT code, r²SCAN single point (11 atoms, 75 k-points): 6 s on 4 vCPUs (Intel Xeon 6975P-C).", "Our DFT code, HSE06 single point with band energies (11 atoms, 75 k-points, bands at 2 k-points): 27 s on 16 vCPUs (AMD EPYC).", "Our DFT code, r²SCAN single point with band energies (11 atoms, 128 k-points, bands at 4 k-points): 7 s on 4 vCPUs (Intel Xeon 6975P-C).", "Our DFT code, r²SCAN DFPT Γ-point phonons, permittivity and Born charges with their ground state (11 atoms, 96 k-points, further k-points of its own for the field's response): 25 s on 16 vCPUs (AMD EPYC).", "pydefect, finite-size charge corrections, 18 runs: 2 to 4 s each on 4 vCPUs (AMD EPYC), summing to 48 s.", "Its runs, timed or not, include those on the perfect crystal, and any on an element, but not those behind its hull of competing phases."]}}